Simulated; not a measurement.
{"formula": "CuCoF6", "space_group": "C2/m", "property": "relaxed structure and formation energy", "method": {"name": "r²SCAN+U+rVV10 (U = 2.3 eV on Co)", "program": "dft", "known_error": "On oxides and halides with a U in our tests, it missed measured formation enthalpies by 0.03 eV per atom and volumes by 2% on average; but in 131 F-rich crystals, r²SCAN+rVV10, mostly without a U, made every volume smaller than the measured one, by 6% on average. Its competing phases and elements may have used any of our builds. Put on one zero, their energies agreed within 0.13 meV per atom in nine of ten, but about one magnetic run in fifty ended in another state."}, "notes": ["A learned potential took the relaxation's first steps, and DFT finished it. No distortion of lower symmetry was looked for, except any that an order of spins or orbitals brings, so the crystal may be unstable against one.", "The hull is built from a list of measured and predicted phases of these elements, in the same method. Most of those were relaxed by a learned potential and then loosely by DFT, which in a few left the potential's cell as it was.", "The energies of the metals with a U, and of O₂, F₂ and Cl₂, each have a shift that is fitted to measured formation enthalpies.", "In our tests on fluorides of Cr and Co, the method favoured the metal's higher valence by about 0.2 eV per metal atom, which bears on the energy above the hull.", "A label such as F1 counts that element's sites, in the structure's order.", "The formation energy is relative to fcc Cu, Co's fitted energy and F₂'s fitted energy.", "Its gap is called direct or indirect in the zone of the magnetic cell, which is twice as large as the crystal's primitive cell and folds its bands.", "r²SCAN+U+rVV10 can choose the wrong magnetic order, or give one to a crystal that really has none."], "caution": "Some of these results are doubtful; see the notes after them.", "values": {"formation_energy_eV_per_atom": -1.851, "energy_above_hull_meV_per_atom": 44, "band_gap_eV": 1.57, "gap_is_direct": false, "least_direct_gap_eV": 1.63, "density_g_per_cm3": 4.35, "volume_Å3_per_atom": 11.27, "magnetic_order": "antiferromagnetic", "kind_of_order_is_decided_in_this_method": true, "net_moment_μB_per_formula_unit": 0.0, "dimensions_of_bonding": 2, "is_polar": false, "nearest_neighbours_Å": {"Co–F": 1.84, "Cu–F": 1.89}, "neighbours": {"Cu": "6 F at 1.89 Å [CuF₆ octahedron, angles 81 to 99°]", "Co": "6 F (2 at 1.84 and 4 at 1.94 Å) [CoF₆ octahedron, angles 78 to 102°]", "F1": "1 Co at 1.84 Å and 1 Cu at 1.89 Å (Co–F–Cu 179°)", "F2": "1 Cu at 1.89 Å and 1 Co at 1.94 Å (Cu–F–Co 100°)"}, "shortest_distances_of_other_pairs_Å": {"Cu–Co": 2.94}, "lowest_mixture_of_other_formulas": [{"formula": "CoF3", "space_group": "C2/c", "share_of_atoms": 0.5, "formation_energy_eV_per_atom": -2.114}, {"formula": "CuF3", "space_group": "R-3c", "share_of_atoms": 0.5, "formation_energy_eV_per_atom": -1.676, "structure_is_from": "our own calculations"}], "energy_above_that_mixture_meV_per_atom": 44}, "structure": {"cell": {"a": 4.755, "b": 8.214, "c": 4.751, "beta": 103.58}, "sites": [["Cu", "2a", 0, 0, 0], ["Co", "2d", 0, 0.5, 0.5], ["F", "4i", 0.2569, 0, 0.7501], ["F", "8j", 0.2589, 0.3502, 0.7534]], "relaxed_in": "r²SCAN+U+rVV10 (U = 2.3 eV on Co)", "before_relaxation": {"source": "a calculated one from the Alexandria database", "space_group": "C2/m", "cell": {"a": 4.896, "b": 8.793, "c": 4.886, "beta": 106.97}, "sites": [["Cu", "2a", 0, 0, 0], ["Co", "2d", 0, 0.5, 0.5], ["F", "4i", 0.27, 0, 0.7271], ["F", "8j", 0.2368, 0.3612, 0.7397]]}}, "notes_on_the_results": {"notes": ["Through its 6 F, Cu shares edges with 2 Co, and corners with 2 Co. Through its 6 F, Co shares edges with 2 Cu, and corners with 2 Cu.", "The strongest bonds, judged by their lengths, form layers, and the shortest contact between those is F–F at 2.88 Å.", "Another structure of this formula, one from Alexandria in space group R-3, lies 19 meV per atom below the crystal. That structure has a formation energy of −1.870 eV per atom and 10.4 Å³ per atom, and is listed with 8 atoms in its primitive cell. On its own mesh of k-points, that structure's gap is 1.6 eV in r²SCAN+U+rVV10 (a full calculation may find another magnetic order, and a gap that differs by about 1 eV).", "Occupations of the d shells' natural orbitals, out of 1 for each spin, with U = 2.3 eV on Co: Co, majority 1.00 × 3, 0.99, 0.97 and minority 0.99, 0.31, 0.20, 0.14, 0.11.", "The electrons with a U may settle in several states, and this is the lowest that a search found in this cell.", "The crystal has moments on Cu, which has no U, and in our tests on such compounds the gap in r²SCAN+U+rVV10 was typically a third of HSE06's."]}, "run_times": {"relaxation_and_ground_state": ["The learned potential PET-OMat, first guess at the structure, which DFT may not use (8 atoms): 19 s on 4 vCPUs (AMD EPYC).", "r²SCAN+U+rVV10 single point, 10 runs (8 atoms): from 9 s (135 k-points, light settings) to 15 s (96 k-points, spin-polarised) on 4 vCPUs (AMD EPYC), summing to 1.9 min.", "r²SCAN+U+rVV10 single point, 10 runs (spin-polarised): from 5 s (16 atoms, 36 k-points, light settings) to 16 s (16 atoms, 90 k-points, light settings) on 16 vCPUs (AMD EPYC), summing to 93 s.", "r²SCAN+U+rVV10 search for the lowest filling of the orbitals, 2 runs (spin-polarised, light settings): 22 s (16 atoms, 18 k-points) and 42 s (8 atoms, 3×3×3 k-mesh) on 4 vCPUs (AMD EPYC).", "r²SCAN+U+rVV10 relaxation, 5 runs (spin-polarised): from 11 s (8 atoms, 216 k-points, 2 steps) to 28 s (16 atoms, 240 k-points, 2 steps) on 16 vCPUs (AMD EPYC), summing to 91 s.", "r²SCAN+U+rVV10 single point with band energies, 3 runs (16 atoms, 240 k-points, spin-polarised): from 20 s (bands at 45 k-points) to 31 s (bands at 216 k-points) on 16 vCPUs (AMD EPYC), summing to 73 s.", "Together these used 82 vCPU-minutes."]}}